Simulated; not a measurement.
{"formula": "Nb6NiGa2", "space_group": "P-62m", "property": "electric field gradients and quadrupole couplings", "method": {"name": "r²SCAN", "program": "our DFT code", "known_error": "In our tests on 74 crystals, 83 quadrupole couplings of various elements lay typically 10% from the measured ones, and within 25% four times in five, though small ones can be far off."}, "notes": ["The gradients are for atoms at rest. Vzz is the tensor's principal value of largest size. A coupling is the size of eQVzz/h, for the isotope's tabulated quadrupole moment Q (Stone, IAEA, INDC(NDS)-0833, 2021). A site's number counts its element's sites in the structure's order.", "The gradient at Ni is less sure than the known error says. In our repeats of gradients over 0.3 × 10²¹ V/m² that passed our other checks, our DFT code's and VASP's sizes differed by over a quarter at 17 of 48 sites of Ni and 12 of 44 of Ir, against 4% of all others."], "caution": "Some of these results are doubtful; see the notes after them.", "values": {"sites": {"Nb1": {"Vzz_1e21_V_per_m2": 6.65, "asymmetry": 0.26, "isotope": "93Nb", "quadrupole_coupling_size_MHz": 51.4, "highest_NQR_line_MHz": 8.53}, "Nb2": {"Vzz_1e21_V_per_m2": 2.41, "asymmetry": 0.35, "isotope": "93Nb", "quadrupole_coupling_size_MHz": 18.7, "highest_NQR_line_MHz": 3.08}, "Ni": {"Vzz_1e21_V_per_m2": 1.63, "asymmetry": 0.0, "isotope": "61Ni", "quadrupole_coupling_size_MHz": 6.37, "highest_NQR_line_MHz": 3.18}, "Ga": {"Vzz_1e21_V_per_m2": 5.7, "asymmetry": 0.0, "Vzz_axis": "along c", "isotope": "69Ga", "quadrupole_coupling_size_MHz": 23.6, "highest_NQR_line_MHz": 11.8}}}, "structure": {"cell": {"a": 7.116, "c": 3.438}, "sites": [["Nb", "3f", 0.4076, 0, 0], ["Nb", "3g", 0.7466, 0, 0.5], ["Ni", "1a", 0, 0, 0], ["Ga", "2d", "1/3", "2/3", 0.5]], "relaxed_in": "r²SCAN", "starting_structure": "a calculated one from the Alexandria database"}, "ground_state": {"method": "r²SCAN", "program": "our DFT code", "energy_above_hull_meV_per_atom": 47, "magnetic_order": "none"}, "notes_on_the_results": {"notes": ["By Löwdin's projections, Ga's p orbital along the axis of Vzz holds 0.78 electrons, and the two across it 0.89 each on average. These counts move charge from anions to cations, so they compare only between sites with like neighbours, and to about 0.03 electron. In our tests an imbalance of under 0.2 electron followed the gradient poorly.", "At Nb1, Nb2 and Ni, a coarser mesh of k-points may change the gradient by up to a quarter, or by 0.04 × 10²¹ V/m² where it is small."]}, "run_times": {"this_property": ["Our DFT code, r²SCAN single point with electric field gradients (9 atoms, 3,456 k-points): 20 s on 16 vCPUs (AMD EPYC).", "Our DFT code, r²SCAN single point with electric field gradients (9 atoms, 1,539 k-points): 41 s on 4 vCPUs (AMD EPYC).", "Our DFT code, r²SCAN single point (9 atoms, 686 k-points): 34 s on 4 vCPUs (AMD EPYC).", "Together these used 10 vCPU-minutes."]}}